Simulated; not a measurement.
{"material": "amorphous Y₂O₃", "defect": "electrons trapped by the film itself, singly and as a closed-shell pair", "method": "These results are calculated by density functional theory, in the hybrid HSE06 unless a key names another functional. The film is modelled by 6 periodic cells, with no surface, which were chosen from 12 for a low energy and a wide gap. First the learned potential PET-MAD-S 1.6 quenched them from the melt at about 600 K/ps, with springs to keep hot anions from pairing. r²SCAN then aged each by keeping whichever of over 100 local disturbances lowered it, and r²SCAN+rVV10 relaxed it to zero stress. Plain r²SCAN then relaxed its atoms once more. Each site is one cell, with the deepest trap that was found in it at each charge. A pair can lie elsewhere than a single carrier, or switch several bonds, so U needn't be one trap's. Our plane-wave PAW DFT code relaxed each charge at fixed volume and spin, first in r²SCAN (500 eV) from distorted starts and from the neighbouring charges' structures, and then in HSE06 (450 eV) from the best of those, at the k-point (¼, ¼, ¼), with Γ too for the band edges. Spin–orbit coupling and zero-point motion are left out. Charged cells have Kumagai and Oba's correction, and vertical levels that of Gake et al., both in our own code, with the film's dielectric constants from perturbation theory in r²SCAN, at Γ in one to three of its cells.", "known_error": "In our tests, mostly on vacancies, H and main-group guests in oxides and nitrides, a site's thermodynamic level in HSE06 moved by 0.05 eV in VASP at the same structures (root mean square), by 0.2 in a cell four times as large, and by 0.2 with 60% more starts, which moved a mean of six sites by 0.1. Most hardly moved, and a few by 1 eV or more. Those starts moved HSE06's vertical levels by 0.4 eV, and formation energies in both HSE06 and r²SCAN by 0.2, apart from two sites in Si₃N₄. Where we compared them, HSE06's gaps of such cells lay from about 1.5 eV under measured ones (SiO₂ and AlN) to about 1 over (Nb₂O₅), so whether a level near an edge is in a real film's gap isn't settled.", "check_against_measurements": "In HSE06, eleven vertical levels in amorphous oxides were 0.9 eV from measured absorption, photoemission and detrapping energies (root mean square), which misses our bar of 0.6, though an absorption also has the attraction that these leave out. The error in a change was 1.2 eV, against 2.1 for predicting none. HSE06's thermodynamic levels in two silicate glasses failed against redox potentials in melts: under 80% of pairs were in order, and changes were worse than predicting none. A melt compensates each charge and these cells don't, and the errors follow the defect's charge, by about 1 eV for each unit.", "definitions": "A level is the Fermi level at which two relaxed charges are equal in energy, whatever barrier lies between them. A vertical level keeps the atoms of its first charge, and has no attraction between electron and hole. Each method's edges are its own highest filled and lowest empty levels of the same cell with nothing added. They can be tail states, and they and the film's own traps can lie on the miscoordinated atoms that a fast quench leaves. U is the level at which a charge gains an electron less that at which it loses one. A carrier counts as spread if under about half of it lies in a sphere of 15 atoms' volume. So small a cell can't hold a shallow, hydrogen-like state. A state with no unpaired electron is spin-restricted. Each method has its own state of each charge, which is the lowest that it found, except that one with a spread carrier has to be 0.7 eV lower to count. Charges that weren't tried can be lower, as the film itself can trap further carriers. A bond is any contact within 0.45 Å of the covalent radii's sum that no third atom bridges at over 80°. An atom's spin or share is that in its Voronoi cell.", "charges_tried": ["0", "−1", "−2"], "site": "4 of 6", "the_host_cells_atoms_by_number_of_bonds_in_r2scan": {"O": {"3": 7, "4": 48, "5": 8}, "Y": {"5": 6, "6": 29, "7": 7}}, "structure_before_relaxing_made_from_the_r2scan_host": {"lattice_angstrom": [[11.594, -0.158, -0.03], [-0.158, 11.712, -0.091], [-0.03, -0.091, 11.628]], "positions_angstrom": {"O1": [4.39, 6.68, 3.9], "O2": [10.88, 5.79, 2.07], "O3": [1.93, 5.05, 7.48], "O4": [9.68, 0.1, 11.37], "O5": [0.72, 8.98, 9.62], "O6": [5.37, 1.79, 9.56], "O7": [0.29, 10.9, 3.52], "O8": [0.18, 8.76, 1.19], "O9": [7.73, 2.77, 11.01], "O10": [10.01, 2.57, 5.03], "O11": [1.14, 5.57, 4.32], "O12": [6.66, 1.87, 1.87], "O13": [0.48, 2.6, 2.66], "O14": [7.68, 0.02, 6.76], "O15": [8.54, 6.79, 9.41], "O16": [3.58, 3.66, 2.06], "O17": [2.38, 5.71, 10.26], "O18": [1.54, 11.53, 9.18], "O19": [6.56, 8.72, 9.88], "O20": [8.72, 8.84, 0.97], "O21": [1.76, 1.7, 5.58], "O22": [1.97, 10.77, 6.44], "O23": [4.76, 10.24, 6.23], "O24": [10.82, 11.15, 5.95], "O25": [6.28, 10.77, 0.53], "O26": [9.21, 3.2, 2.23], "O27": [9.63, 9.56, 9.36], "O28": [0.84, 0.33, 0.73], "O29": [6.23, 0.5, 4.26], "O30": [7.48, 0.05, 9.66], "O31": [5.68, 4.64, 11.5], "O32": [7.42, 6.74, 3.65], "O33": [5.56, 7.8, 0.81], "O34": [5.82, 6.02, 9.13], "O35": [4.19, 10.88, 9.27], "O36": [10.77, 8.25, 3.87], "O37": [3.43, 8.11, 9.63], "O38": [5.31, 9.52, 3.33], "O39": [3.22, 0.29, 3.03], "O40": [2.27, 8.83, 3.68], "O41": [8.28, 9.53, 3.79], "O42": [7.39, 3.72, 4.83], "O43": [11.19, 6.35, 10.61], "O44": [7.76, 6.03, 6.47], "O45": [10.81, 8.04, 6.69], "O46": [4.17, 4.03, 8.59], "O47": [10.67, 3.0, 10.52], "O48": [2.32, 2.97, 11.19], "O49": [10.62, 0.36, 8.65], "O50": [9.75, 0.49, 2.88], "O51": [7.94, 8.93, 6.53], "O52": [10.19, 5.5, 5.2], "O53": [8.29, 3.45, 8.44], "O54": [8.42, 5.64, 0.22], "O55": [2.51, 6.45, 1.53], "O56": [10.79, 5.18, 8.13], "O57": [5.07, 7.06, 6.66], "O58": [4.27, 4.22, 5.29], "O59": [1.73, 2.42, 8.47], "O60": [4.15, 0.89, 0.37], "O61": [2.11, 7.94, 6.68], "O62": [3.02, 9.3, 0.65], "O63": [4.23, 1.31, 7.05], "Y64": [3.68, 6.21, 8.37], "Y65": [5.33, 0.02, 2.38], "Y66": [9.11, 1.6, 9.6], "Y67": [3.55, 0.23, 5.35], "Y68": [3.92, 8.02, 2.21], "Y69": [0.77, 7.26, 2.89], "Y70": [1.0, 4.16, 9.49], "Y71": [9.22, 10.59, 7.34], "Y72": [4.72, 9.48, 10.86], "Y73": [3.13, 3.23, 6.86], "Y74": [3.54, 4.79, 0.21], "Y75": [6.14, 3.82, 9.36], "Y76": [6.92, 7.51, 7.88], "Y77": [3.85, 8.34, 5.41], "Y78": [7.03, 8.42, 2.4], "Y79": [6.1, 5.54, 5.08], "Y80": [0.47, 6.19, 6.41], "Y81": [2.49, 9.68, 8.36], "Y82": [11.37, 10.82, 10.29], "Y83": [10.52, 1.73, 1.11], "Y84": [9.99, 10.01, 2.58], "Y85": [6.73, 6.69, 10.93], "Y86": [9.45, 4.77, 9.9], "Y87": [1.67, 7.62, 11.09], "Y88": [0.85, 0.73, 7.45], "Y89": [3.23, 1.34, 9.87], "Y90": [10.04, 7.06, 0.66], "Y91": [11.47, 1.03, 4.34], "Y92": [8.06, 10.09, 10.83], "Y93": [10.78, 4.19, 3.5], "Y94": [8.01, 1.88, 3.8], "Y95": [0.48, 9.55, 5.36], "Y96": [1.67, 10.49, 1.93], "Y97": [2.44, 1.93, 1.51], "Y98": [6.29, 1.05, 11.37], "Y99": [8.94, 4.13, 6.38], "Y100": [6.71, 10.37, 5.14], "Y101": [7.39, 3.91, 1.21], "Y102": [3.11, 4.91, 3.69], "Y103": [10.52, 7.62, 8.84], "Y104": [9.03, 7.47, 5.1], "Y105": [5.82, 0.15, 8.03]}}, "gap_in_hse06_ev": 5.15, "gap_in_r2scan_ev": 4.18, "levels": [{"charges": "0/−1", "above_valence_edge_in_hse06_ev": 4.86, "below_conduction_edge_in_hse06_ev": 0.3, "above_valence_edge_in_r2scan_ev": 3.98}, {"charges": "−1/−2", "above_valence_edge_in_hse06_ev": 4.68, "below_conduction_edge_in_hse06_ev": 0.47, "above_valence_edge_in_r2scan_ev": 3.96}, {"charges": "0/−2", "above_valence_edge_in_hse06_ev": 4.77, "below_conduction_edge_in_hse06_ev": 0.38, "above_valence_edge_in_r2scan_ev": 3.97}], "vertical_levels": [{"from_charge": "−1", "to_charge": "0", "above_valence_edge_in_hse06_ev": 3.76, "below_conduction_edge_in_hse06_ev": 1.39}, {"from_charge": "−1", "to_charge": "−2", "above_valence_edge_in_hse06_ev": 5.88, "below_conduction_edge_in_hse06_ev": -0.73, "notes_on_hse06": ["Here it lies within the conduction band."]}, {"from_charge": "−2", "to_charge": "−1", "above_valence_edge_in_hse06_ev": 3.75, "below_conduction_edge_in_hse06_ev": 1.41}], "u_by_charge_in_hse06_ev": {"−1": -0.18}, "states_in_hse06": [{"charge": "0", "unpaired_electrons": 0, "lowest_of_the_charges_tried_at_fermi_levels": "below 4.77 eV", "unpaired_electrons_tried_in_either_method": [0], "starts": {"HSE06": 2, "r²SCAN": 4}, "largest_force_ev_per_angstrom": 0.008, "relaxed_positions_of_atoms_that_moved_over_0.15_angstrom": {"O29": [6.39, 0.45, 4.17], "O46": [4.27, 4.09, 8.43], "O63": [4.31, 1.31, 6.9]}}, {"charge": "−1", "unpaired_electrons": 1, "carriers": "bound", "correction_included_in_hse06_ev": 0.1, "atoms_with_most_spin": [{"atom": "Y101", "spin": 0.23, "bonds": "O at 2.20, O at 2.23, O at 2.25, O at 2.27, O at 2.30 Å"}, {"atom": "Y79", "spin": 0.14, "bonds": "O at 2.23, O at 2.26, O at 2.26, O at 2.27, O at 2.40, O at 2.64 Å"}], "other_minima": [{"uncorrected_energy_over_this_in_hse06_ev": 0.18, "unpaired_electrons": 1}], "unpaired_electrons_tried_in_either_method": [1], "starts": {"HSE06": 6, "r²SCAN": 15}, "largest_force_ev_per_angstrom": 0.016, "relaxed_positions_of_atoms_that_moved_over_0.15_angstrom": {"O1": [4.35, 6.79, 4.0], "O16": [3.35, 3.61, 2.07]}}, {"charge": "−2", "unpaired_electrons": 0, "carriers": "bound", "lowest_of_the_charges_tried_at_fermi_levels": "above 4.77 eV", "correction_included_in_hse06_ev": 0.33, "trapped_pairs": [{"what": "a pair of electrons", "mainly_on": [{"atom": "Y101", "share": 0.16, "bonds": "O at 2.21, O at 2.24, O at 2.27, O at 2.29, O at 2.29 Å"}, {"atom": "Y74", "share": 0.14, "bonds": "O at 2.12, O at 2.23, O at 2.24, O at 2.28, O at 2.62 Å"}, {"atom": "Y68", "share": 0.11, "bonds": "O at 2.17, O at 2.21, O at 2.24, O at 2.27, O at 2.33, O at 2.65 Å"}, {"atom": "Y85", "share": 0.1, "bonds": "O at 2.11, O at 2.19, O at 2.26, O at 2.30, O at 2.38, O at 2.98 Å"}]}], "other_minima": [{"uncorrected_energy_over_this_in_hse06_ev": 0.47, "unpaired_electrons": 0}], "unpaired_electrons_tried_in_either_method": [0], "starts": {"HSE06": 2, "r²SCAN": 33}, "largest_force_ev_per_angstrom": 0.044, "relaxed_positions_of_atoms_that_moved_over_0.15_angstrom": {"O1": [4.25, 6.67, 4.07], "O6": [5.31, 1.92, 9.29], "O9": [8.26, 2.47, 11.52], "O12": [6.51, 2.0, 1.98], "O13": [0.14, 2.48, 2.54], "O14": [7.65, 0.11, 6.55], "O15": [8.58, 6.9, 9.53], "O16": [3.28, 3.56, 1.93], "O17": [2.56, 5.63, 10.22], "O25": [6.27, 11.12, 0.34], "O26": [8.91, 3.3, 2.6], "O28": [1.08, 0.07, 0.57], "O29": [6.01, 0.4, 4.21], "O30": [7.58, 0.19, 9.51], "O31": [5.72, 3.74, 11.23], "O32": [7.39, 6.59, 4.06], "O33": [5.67, 8.3, 0.78], "O34": [5.72, 6.09, 9.44], "O38": [5.32, 9.19, 3.52], "O41": [8.23, 9.33, 3.85], "O42": [7.28, 3.58, 5.33], "O44": [7.78, 5.99, 6.76], "O46": [4.79, 4.48, 7.52], "O47": [10.83, 3.14, 10.3], "O48": [2.32, 2.91, 11.04], "O50": [9.44, 0.42, 3.03], "O53": [8.32, 3.47, 8.65], "O57": [5.14, 7.22, 6.75], "O58": [4.24, 3.96, 4.9], "O59": [1.95, 2.4, 8.36], "O61": [2.28, 7.81, 6.85], "O63": [4.28, 1.33, 6.81], "Y64": [3.68, 6.34, 8.28], "Y65": [5.27, 0.24, 2.2], "Y66": [9.28, 1.67, 9.72], "Y68": [4.04, 7.83, 2.13], "Y71": [9.13, 10.77, 7.39], "Y73": [3.22, 3.23, 6.65], "Y74": [3.74, 4.64, 0.17], "Y75": [6.14, 3.95, 9.02], "Y78": [7.01, 8.07, 2.6], "Y79": [5.93, 5.4, 5.4], "Y83": [9.89, 1.74, 1.33], "Y84": [9.87, 9.93, 2.62], "Y85": [6.78, 6.89, 11.08], "Y94": [7.75, 1.92, 4.08], "Y97": [2.19, 1.86, 1.35], "Y98": [6.26, 1.42, 11.23], "Y99": [8.99, 4.15, 6.54], "Y101": [7.27, 4.03, 1.31], "Y102": [3.11, 4.93, 3.49], "Y104": [9.02, 7.43, 5.26], "Y105": [5.81, 0.22, 7.89]}}]}